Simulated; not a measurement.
{"formula": "Sc6Ni2Ag", "space_group": "Immm", "property": "optical response and colour of a metal", "method": {"name": "r²SCAN", "program": "dft", "known_error": "In our tests on 21 metals, its reflectance near 633 nm missed the measured one by 4 percentage points in the median, but by 19 to 28 in copper, TiN and AuAl₂, and in an earlier test by 38 in VN."}, "notes": ["The spectrum is that of independent particles, without local fields or spin–orbit coupling. The free electrons' damping isn't calculated, but taken as 0.1 eV. The transitions between bands are smeared by 0.1 eV, and their lifetimes, which would smooth peaks and dips, are left out.", "A reflectance is a flat surface's at normal incidence, and the colour is that of its mirror reflection in daylight. They and ε are means over polarisations. The film is free-standing and has that mean ε, and the sunlight is AM1.5G. The sphere is far smaller than the wavelength, and a value for a range is a mean over photon energy.", "The lowest plasmon is taken as the first energy at which ε₁ rises through zero with an ε₂ under 2, or under 5 if that zero is sharp. The strongest peak of energy loss can lie far higher. Over 8 eV ε₁ often grazes zero, so the plasmon can be many eV wide, and another zero could have counted. Its energy hasn't been tested against measurement."], "structure": {"cell": {"a": 8.557, "b": 8.985, "c": 9.298}, "sites": [["Sc", "8l", 0, 0.2951, 0.229], ["Sc", "8m", 0.2042, 0, 0.1736], ["Sc", "8n", 0.2969, 0.3144, 0], ["Ni", "4g", 0, 0.143, 0], ["Ni", "4i", 0, 0, 0.3676], ["Ag", "2b", 0, 0.5, 0.5], ["Ag", "2d", 0.5, 0, 0.5]], "relaxed_in": "r²SCAN", "starting_structure": "a calculated one from the Alexandria database"}, "values": {"unscreened_plasma_energy_of_free_electrons_eV": 1.59, "least_unscreened_plasma_energy_over_polarisations_eV": 1.37, "polarisation_of_plasmon_and_onset": "along a", "lowest_plasmon_eV": 12.63, "interband_onset_eV": null, "reflectance_percent": {"450 nm": 49, "550 nm": 52, "633 nm": 52, "650 nm": 53}, "permittivity_at_633_nm": {"ε1": -1.8, "ε2": 16}, "interband_ε2": {"0.5 eV": 65, "0.75 eV": 45, "1 eV": 38, "1.25 eV": 33, "1.5 eV": 27, "2 eV": 16, "3 eV": 11, "5 eV": 5.3}, "plasmonic_quality_−ε1/ε2_at_633_nm": 0.11, "colour_CIELAB": {"L*": 77, "a*": 0, "b*": 3, "C*": 3}, "sunlight_absorbed_by_an_opaque_piece_percent": 43, "daylight_through_a_10_nm_film_percent": 29, "width_of_hyperbolic_range_eV": 0.0, "absorption_of_a_small_sphere_in_water_um2_per_um3": {"400 to 700 nm": 19, "700 to 1350 nm": 5.2}, "mean_interband_ε2_from_800_to_2500_nm": 40}, "ground_state": {"method": "r²SCAN", "program": "dft", "energy_above_hull_meV_per_atom": 29, "magnetic_order": "none"}, "notes_on_the_results": {"notes": ["The free electrons' plasma energy is 1.59 eV (1.9 along a, 1.4 along b and 1.4 along c). The plasmon is given for light polarised along a, where the crystal conducts best. That polarisation's ε₁ first rises through zero at 0.82 eV, but with an ε₂ of 32 that is too damped to count as a plasmon. The lowest zero that is sharp, or has little loss, is the plasmon at 12.63 eV.", "For light polarised along a, the ε₂ of the transitions between bands is already over 1 at 0.3 eV, the lowest energy that is looked at, so no onset is given. A clear window, in which it stays under 1 just above the plasmon, is looked for only where the plasmon lies under 5 eV.", "At 633 nm, by axis, ε is 0.02 + 14i along a, 0.05 + 15i along b and −5.4 + 18i along c. Depending on the polarisation, it reflects 48% along a, 49% along b and 59% along c, a contrast of 11 points.", "Between 0.5 and 5 eV, a small sphere of it in water absorbs with its most prominent peak at 4.62 eV, where its cross-section for each volume is 89 μm² per μm³ and ε is −1.9 + 4.8i. The sphere's plasmon needs ε₁ near −3.5 and a small ε₂.", "From 0.3 eV, the lowest energy that is looked at, to 0.82 eV, ε₁ is negative for one polarisation and positive for another, and that is the widest of several such stretches. But to count as hyperbolic it has to be larger in size than ε₂ in both, and no such range is 0.05 eV wide. Within that stretch it comes nearest at 0.30 eV, where ε is −36 + 118i along a, −4.3 + 107i along b and 35 + 111i along c."]}, "run_times": {"this_property": ["r²SCAN single point with independent-particle optics (18 atoms, 192 k-points, 48-point k-mesh for the optics, 305 bands, k·p interpolation between the k-points): 73 s on 16 vCPUs (Intel Xeon)."]}}